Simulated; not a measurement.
{"formula": "Ba2Pd3Bi5", "space_group": "Ibam", "property": "electric field gradients and quadrupole couplings", "method": {"name": "r²SCAN+rVV10", "program": "our DFT code", "known_error": "In our tests on 74 crystals, 83 quadrupole couplings of various elements lay typically 10% from the measured ones, and within 25% four times in five, though small ones can be far off."}, "notes": ["The gradients are for atoms at rest. Vzz is the tensor's principal value of largest size. A coupling is the size of eQVzz/h, for the isotope's tabulated quadrupole moment Q (Stone, IAEA, INDC(NDS)-0833, 2021, and for Bi arXiv:2503.19488). A site's number counts its element's sites in the structure's order. The gradients are calculated with harder PAW data than usual, which can change the gradients at elements other than Bi by about a tenth.", "Spin–orbit coupling is left out, which can move the gradients at and beside Bi. In our tests it moved some heavy elements' by next to nothing, and Bi's in Bi₂Se₃ by over half."], "caution": "Some of these results are doubtful; see the notes after them.", "structure": {"cell": {"a": 11.138, "b": 14.115, "c": 7.151}, "sites": [["Ba", "8j", 0.2465, 0.3671, 0], ["Pd", "4a", 0, 0, 0.25], ["Pd", "8j", 0.1101, 0.6281, 0], ["Bi", "4b", 0.5, 0, 0.25], ["Bi", "8g", 0, 0.2475, 0.25], ["Bi", "8j", 0.1467, 0.0982, 0]], "relaxed_in": "r²SCAN+rVV10", "starting_structure": "a calculated one from the Alexandria database"}, "values": {"sites": {"Ba": {"Vzz_1e21_V_per_m2": -0.67, "asymmetry": 0.69, "isotope": "137Ba", "quadrupole_coupling_size_MHz": 3.84, "highest_NQR_line_MHz": 2.07}, "Pd1": {"Vzz_1e21_V_per_m2": -1.3, "asymmetry": 0.42, "isotope": "105Pd", "quadrupole_coupling_size_MHz": 20.7, "highest_NQR_line_MHz": 6.0}, "Pd2": {"Vzz_1e21_V_per_m2": -1.07, "asymmetry": 0.24, "isotope": "105Pd", "quadrupole_coupling_size_MHz": 17.1, "highest_NQR_line_MHz": 5.06}, "Bi1": {"Vzz_1e21_V_per_m2": -32.8, "asymmetry": 0.41, "Vzz_axis": "along a", "isotope": "209Bi", "quadrupole_coupling_size_MHz": 335, "highest_NQR_line_MHz": 55.0}, "Bi2": {"Vzz_1e21_V_per_m2": -57.4, "asymmetry": 0.15, "Vzz_axis": "at 50° to its shortest bond (to Pd)", "isotope": "209Bi", "quadrupole_coupling_size_MHz": 586, "highest_NQR_line_MHz": 97.5}, "Bi3": {"Vzz_1e21_V_per_m2": 41.0, "asymmetry": 0.79, "Vzz_axis": "at 64° to its shortest bond (to Pd)", "isotope": "209Bi", "quadrupole_coupling_size_MHz": 418, "highest_NQR_line_MHz": 66.0}}}, "ground_state": {"method": "r²SCAN+rVV10", "program": "our DFT code", "energy_above_hull_meV_per_atom": 49, "magnetic_order": "none"}, "notes_on_the_results": {"notes": ["By Löwdin's projections, Bi1's p orbital along the axis of Vzz holds 1.23 electrons, and the two across it 1.06 each on average; Bi2's p orbital along the axis of Vzz holds 1.24 electrons, and the two across it 0.99 each on average; Bi3's p orbital along the axis of Vzz holds 0.98 electrons, and the two across it 1.18 each on average. These counts move charge from anions to cations, so they compare only between sites with like neighbours, and to about 0.03 electron. In our tests such counts followed large changes of a gradient, but not always those of about 10%.", "The gradient at Pd1 and Pd2 is what is left of large parts that cancel. In our repeats of gradients over 0.3 × 10²¹ V/m² that passed our other checks, our DFT code's and VASP's sizes differed by over a quarter at 3 of 36 sites of Pd and 12 of 55 of Pt.", "At Ba, Pd1 and Pd2, a coarser mesh of k-points may change the gradient by up to a quarter, or by 0.04 × 10²¹ V/m² where it is small."]}, "run_times": {"this_property": ["Our DFT code, r²SCAN+rVV10 single point with electric field gradients, 2 runs (20 atoms, 800 eV cutoff): 75 s (192 k-points) and 3.3 min (360 k-points) on 16 vCPUs.", "Our DFT code, r²SCAN+rVV10 single point (20 atoms, 192 k-points): 39 s on 16 vCPUs (AMD EPYC).", "Together these used 83 vCPU-minutes."]}}